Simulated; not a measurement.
{"formula": "BaAg2CuV2O8", "space_group": "P-1", "property": "vacancy", "of": {"defect": "V vacancy", "site": ["V", "2i", 0.3344, 0.6741, 0.3723], "charge": 0}, "method": {"name": "r²SCAN supercell, relaxed in a fixed cell", "program": "dft", "known_error": "In 25 pure metals the vacancy's energy was 0.3 eV from the measured one on average and up to 1.1 eV off, and five vacancies other than O's in compounds with a gap were 0.2 to 1.1 eV too low; no alloy or metallic compound was checked, and of magnetic compounds only two oxides, whose O vacancies were 0.3 and 0.9 eV too high."}, "notes": ["It is in an antiferromagnetic supercell of 112 atoms that repeats every 10.8 Å.", "In the compound the chemical potential of V is at most its element's, and wherever it is lower, the vacancy costs less by as much.", "Only the neutral defect was calculated, though in a crystal with a gap a charged one may cost less.", "An element's sites are numbered in the order in which the structure lists them.", "The remaining notes are on the crystal's structure and ground state.", "r²SCAN binds monovalent Cu in oxides too weakly against divalent Cu and the metal, by about 0.1 eV for each Cu atom in our test against measurement. So it makes Cu₂O unstable against CuO and Cu, though the real one is stable.", "r²SCAN can choose the wrong magnetic order, or give one to a crystal that really has none."], "caution": "Some of these results are doubtful; see the notes after them.", "structure": {"cell": {"a": 5.396, "b": 5.629, "c": 14.25, "alpha": 95.94, "beta": 90.85, "gamma": 117.09}, "sites": [["Ag", "2i", 0.2887, 0.5939, 0.0906], ["Ag", "2i", 0.3328, 0.6789, 0.5906], ["Ba", "2i", 0.0527, 0.0715, 0.7521], ["Cu", "1a", 0, 0, 0], ["Cu", "1b", 0, 0, 0.5], ["V", "2i", 0.3344, 0.6741, 0.3723], ["V", "2i", 0.3713, 0.7428, 0.875], ["O", "2i", 0.0746, 0.7512, 0.4153], ["O", "2i", 0.1831, 0.4551, 0.9242], ["O", "2i", 0.2586, 0.3542, 0.3902], ["O", "2i", 0.2811, 0.992, 0.9171], ["O", "2i", 0.2692, 0.1498, 0.1071], ["O", "2i", 0.2848, 0.6697, 0.7583], ["O", "2i", 0.3344, 0.0931, 0.5786], ["O", "2i", 0.3484, 0.7085, 0.2558]], "relaxed_in": "r²SCAN", "starting_structure": "a calculated one from the Materials Project"}, "values": {"formation_energy_with_its_atom_put_in_its_element_eV": 11.35, "the_same_with_no_atom_moved_eV": 15.48, "element_as": "bcc V (space group Im-3m)", "change_of_net_moment_muB": 3.0}, "ground_state": {"method": "r²SCAN", "program": "dft", "energy_above_hull_meV_per_atom": 13, "magnetic_order": "antiferromagnetic"}, "notes_on_the_results": {"notes": ["Those differ slightly, which adds to the error of any difference between the runs, and can by itself fail a check.", "Of the sites that DFT relaxed, the cheapest is V1.", "Relaxing moves the nearest atoms: 4 O by between 0.33 Å inwards and 0.08 Å outwards. That counts only the distance from the site, and the whole move is up to 1.37 Å. The distances that shorten by 0.4 Å or more, to under 3.6 Å, are 1 O–O from 2.80 to 1.26 Å, 1 Ag–Ba from 4.02 to 3.56 Å, 2 Ag–O from 3.03 to 2.16 Å, 1 Ag–Ag from 4.04 to 3.12 Å, 1 Ag–Ag from 4.37 to 3.25 Å, 1 Ag–Ag from 3.96 to 3.27 Å and 5 more, which may include new bonds. Further out, 2 Ag move by 0.7 to 1.2 Å.", "The crystal's gap in r²SCAN is 1.15 eV, and the vacancy leaves 2.0 empty states in it, about 0.7 eV above the valence band. Further empty levels lie down to about 0.2 eV under the conduction band, and its filled levels lie up to about 0.3 eV above the valence band.", "A learned potential (PET-OMat) gave DFT its first guesses. It also pushed the atoms around this vacancy to look for other minima, and the lowest that it reached in that way led DFT to the form that counts. Such a search can miss a still lower one. 20 further starting structures for DFT had a new bond or two between the vacancy's anions, or one anion moved into the empty site. Those gave no clearly lower form. Also relaxed: V2 from a pushed guess, 0.10 eV higher (its largest move is O's 1.92 Å and its shortest new contact is O–O at 1.24 Å); V2 from a starting structure with bonded anions, 0.59 eV higher (its largest move is O's 2.04 Å and its shortest new contact is O–O at 1.24 Å); V1 from a starting structure with bonded anions, 0.66 eV higher (its largest move is O's 1.71 Å, its shortest new contact is O–O at 1.32 Å and its highest filled level lies about 0.4 eV above the valence band); V1 from a starting structure with an anion in the empty site, 0.67 eV higher; V1 from a starting structure with bonded anions, 0.71 eV higher; V2 from a starting structure with an anion in the empty site, 0.78 eV higher; V1 from a starting structure with bonded anions, 0.84 eV higher; V2 from a starting structure with bonded anions, 0.93 eV higher; V2 from a starting structure with an anion in the empty site, 0.94 eV higher; V1 from a starting structure with an anion in the empty site, 0.96 eV higher; V1 from a starting structure with bonded anions, 0.99 eV higher; V2 from a starting structure with bonded anions, 1.02 eV higher; and 6 more.", "The remaining notes are on the crystal's structure and ground state.", "Without a U, the gap in r²SCAN of a compound with moments on an open d shell can be several times too narrow."]}, "run_times": {"this_property": ["The learned potential PET-OMat, relaxations of a supercell with a vacancy (111 atoms, 2 defect positions): 8.2 min on 16 vCPUs (AMD EPYC).", "r²SCAN relaxation in a fixed cell, 24 runs (4 k-points, spin-polarised): from 2.0 min (112 atoms, 6 steps) to 9.7 min (111 atoms, 25 steps) on 16 vCPUs (AMD EPYC), summing to 1.9 h.", "r²SCAN single point, 8 runs (spin-polarised): from 36 s (56 atoms, 36 k-points) to 4.0 min (111 atoms, 18 k-points) on 16 vCPUs (AMD EPYC), summing to 16 min.", "r²SCAN single point (56 atoms, 8 k-points, spin-polarised): 90 s on 4 vCPUs (Intel Xeon Platinum 8488C).", "r²SCAN relaxation in a fixed cell, with its SCF unconverged (111 atoms, 4 k-points, spin-polarised, 3 steps): 35 min on 16 vCPUs (AMD EPYC).", "r²SCAN relaxation in a fixed cell (111 atoms, 4 k-points, spin-polarised, 31 steps): 3.8 h on 32 vCPUs (AMD EPYC).", "r²SCAN relaxation in a fixed cell, 2 runs (111 atoms, 4 k-points, spin-polarised): 90 min (26 steps) and 2.0 h (40 steps) on 16 vCPUs (AMD EPYC).", "Together these used 223 vCPU-hours.", "Its runs, timed or not, include those on the perfect crystal, but not any shared ones behind its element's energy."]}}